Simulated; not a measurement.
{"formula": "V6RhIr", "space_group": "Pm-3", "property": "plasma frequency and Fermi velocity", "method": {"name": "r²SCAN", "program": "The DFT code and BoltzTraP2 26.3.1", "known_error": "In our tests on 28 metals, its plasma frequencies missed the measured ones by 13% in the median and were mostly too high, most of all in the magnets Fe and FeSn, at 1.7 and 2.6 times the measured."}, "notes": ["BoltzTraP2 interpolated the bands from 121 irreducible k-points. The sums over the Fermi surface are at 300 K, without spin–orbit coupling. The plasma frequency is Drude's, unscreened. All electrons are taken to have one mean free path λ, which isn't calculated. Correlations that make electrons heavier are left out."], "structure": {"cell": {"a": 4.752}, "sites": [["V", "6f", 0.25, 0, 0.5], ["Rh", "1a", 0, 0, 0], ["Ir", "1b", 0.5, 0.5, 0.5]], "relaxed_in": "r²SCAN", "starting_structure": "a calculated one from the Open Quantum Materials Database"}, "values": {"plasma_frequency_eV": 3.88, "rms_fermi_velocity_1e5_m_per_s": 4.14, "resistivity_times_mean_free_path_1e-16_ohm_m2": 13.8}, "ground_state": {"method": "r²SCAN", "program": "dft", "energy_above_hull_meV_per_atom": 1, "magnetic_order": "none"}, "notes_on_the_results": {"notes": ["On their own k-mesh, these sums have 0.45 states per eV and atom at the Fermi level."]}, "run_times": {"this_property": ["r²SCAN single point with band energies, 2 runs (8 atoms, 432 k-points): 11 s (bands at 48 k-points) and 15 s (bands at 121 k-points) on 4 vCPUs (AMD EPYC).", "r²SCAN single point with band energies (8 atoms, 432 k-points, bands at 320 k-points): 10 s on 16 vCPUs (AMD EPYC).", "BoltzTraP2, band interpolation and Boltzmann transport, 2 runs (8 atoms, 6 bands): 3 s (48 irreducible k-points) and 3 s (121 irreducible k-points) on 4 vCPUs (AMD EPYC).", "Together these used 4.8 vCPU-minutes."]}}